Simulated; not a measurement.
{"formula": "CsBeAsO4", "space_group": "Pna2_1", "property": "elastic stiffness", "method": {"name": "r²SCAN, from the stresses under strains of about 1% with the atoms relaxed, at 0 K", "program": "dft", "known_error": "In our tests of r²SCAN on semiconductors and insulators without moments, the bulk modulus was typically 6% from the measured one (167 crystals), and the shear modulus 4%, mostly too high (57)."}, "notes": ["The constants are the independent ones, in Voigt's notation, with x along a and y in the plane of a and b.", "The first three moduli are a polycrystal's, as Hill's means of Reuss's and Voigt's bounds, and they give the sound speeds and the Debye temperature. The hydrostatic bulk modulus is a single crystal's, in the limit of zero pressure. The minimum conductivity is Cahill's estimate of what vibrations alone would carry in the same solid fully disordered, at high temperature, and isn't the crystal's.", "An elastically stable crystal can still have unstable vibrations.", "The remaining notes are on the crystal's structure and ground state.", "The gap in r²SCAN is typically 20 to 30% too narrow, by our tests."], "values": {"bulk_modulus_GPa": 56.0, "shear_modulus_GPa": 31.1, "young_modulus_GPa": 78.7, "poisson_ratio": 0.27, "elastically_stable": true, "elastic_constants_GPa": {"C11": 95.5, "C12": 52.9, "C13": 44.8, "C22": 85.3, "C23": 19.8, "C33": 99.0, "C44": 46.5, "C55": 24.6, "C66": 42.3}, "density_g_per_cm3": 4.34, "hydrostatic_bulk_modulus_GPa": 54.9, "bulk_modulus_bounds_GPa": [54.9, 57.2], "shear_modulus_bounds_GPa": [28.7, 33.5], "universal_anisotropy_index": 0.88, "bulk_over_shear_modulus": 1.8, "young_moduli_along_x_y_z_GPa": [51.5, 55.7, 77.5], "linear_compressibilities_along_x_y_z_per_TPa": [2.24, 8.63, 7.36], "longitudinal_sound_speed_km_per_s": 4.74, "transverse_sound_speed_km_per_s": 2.68, "mean_sound_speed_km_per_s": 2.98, "debye_temperature_K": 357, "minimum_lattice_thermal_conductivity_W_per_m_K": 0.91}, "structure": {"cell": {"a": 9.412, "b": 8.846, "c": 5.167}, "sites": [["Cs", "4a", 0.0061, 0.1826, 0], ["Be", "4a", 0.1706, 0.405, 0.4993], ["As", "4a", 0.1742, 0.5858, 0.9977], ["O", "4a", -0.0001, 0.6225, 0.9823], ["O", "4a", 0.2228, 0.4464, 0.7921], ["O", "4a", 0.2239, 0.538, 0.3003], ["O", "4a", 0.2416, 0.2445, 0.4081]], "relaxed_in": "r²SCAN", "starting_structure": "a measured one from the Crystallography Open Database"}, "ground_state": {"method": "r²SCAN", "program": "dft", "energy_above_hull_meV_per_atom": 0, "magnetic_order": "none"}, "run_times": {"this_property": ["r²SCAN relaxation in a fixed cell for the elastic constants, 7 runs (28 atoms, 54 k-points): from 22 s (2 steps) to 63 s (11 steps) on 16 vCPUs (AMD EPYC), summing to 4.8 min."]}}